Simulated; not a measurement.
{"formula": "Ti4NbAl", "space_group": "Cmcm", "property": "magnetic ground state among collinear orders", "method": {"name": "r²SCAN", "program": "dft", "known_error": "On metals with no moment on V to Ni or in an f shell in our tests, it told rightly whether a magnet has a net moment or is an antiferromagnet in 4 of 7, gave moments to 7 of 18 that have no magnetic order, and made weak magnets' moments several times too large. Its competing phases and elements may have used any of our builds. Put on one zero, their energies agreed within 0.13 meV per atom in nine of ten, but about one magnetic run in fifty ended in another state."}, "notes": ["The moments are spins alone, and a site's is that within a sphere whose radius is about 0.4 of its atom's shortest bond.", "A label such as Ti1 counts that element's sites, in the structure's order.", "r²SCAN can give a metal moments that are too large, or that the real one lacks, and can choose the wrong order."], "caution": "Some of these results are doubtful; see the notes after them.", "values": {"magnetic_order": "antiferromagnetic", "kind_of_order_is_decided_in_this_method": true, "net_moment_μB_per_formula_unit": 0.0, "site_moments_μB": {"Ti1": [0.7, -0.7], "Ti2": [0.66, -0.66]}, "list_of_orders": [{"order": "the ground state's order (spins opposed in all of the Ti1–Ti2 pairs at 2.62 Å, all of the Ti1–Ti1 pairs at 2.64 Å, all of the Ti2–Ti2 pairs at 2.66 Å, all of the Ti1–Ti2 pairs at 5.31 Å and none at 5.34 Å)", "energy_meV_per_magnetic_atom": -32}, {"order": "spins opposed in all of the Ti1–Ti2 pairs at 2.62 Å, all of the Ti1–Ti1 pairs at 2.64 Å, none of the Ti2–Ti2 pairs at 2.66 Å, none of the Ti1–Ti2 pairs at 5.31 Å and none at 5.34 Å (0.5 μB on Ti)", "energy_meV_per_magnetic_atom": -11.9}, {"order": "spins opposed in all of the Ti1–Ti2 pairs at 2.62 Å, half of the Ti1–Ti1 pairs at 2.64 Å, half of the Ti2–Ti2 pairs at 2.66 Å, none of the Ti1–Ti2 pairs at 5.31 Å and half at 5.34 Å (0.4 μB on Ti)", "energy_meV_per_magnetic_atom": -6.9}, {"order": "spins opposed in none of the Ti2–Ti2 pairs at 2.66 Å and all of the Nb–Ti2 pairs at 2.97 Å (0.4 μB on only half of the Ti and 0.3 μB on Nb)", "energy_meV_per_magnetic_atom": 0}]}, "structure": {"cell": {"a": 5.548, "b": 15.974, "c": 4.592}, "sites": [["Ti", "8g", 0.2502, 0.0418, 0.25], ["Ti", "8g", 0.2498, 0.2075, 0.25], ["Nb", "4c", 0, 0.8752, 0.25], ["Al", "4c", 0, 0.3767, 0.25]], "relaxed_in": "r²SCAN", "starting_structure": "a calculated one from the Alexandria database"}, "ground_state": {"method": "r²SCAN", "program": "dft", "energy_above_hull_meV_per_atom": 67}, "notes_on_the_results": {"notes": ["By their coarse meshes of k-points, the list's energies can be several meV off.", "Spins are opposed in all of the Ti1–Ti2 pairs at 2.65 Å and in all of the Ti1–Ti1 pairs at 2.66 Å. The spins form alternating (010) layers, 1.3 to 2.6 Å apart.", "This is the lowest state found from 23 collinear starts. The list's distances and energies, per Ti, are from rougher runs with fewer k-points, on the structure relaxed from parallel spins. With the two compared states relaxed and with the full k-points, this state lies 35 meV per Ti below the state that parallel spins led to. Some spins of a parallel start turned over by themselves, so there is no relaxed parallel state to compare with. The list leaves out further states, from −6.1 up."]}}